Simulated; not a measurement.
{"step": "Zn(C2H5)2* → Zn(C2H5)* + C2H5*", "covered_by": "hfac*, 2 in the cell, or 1.3 a nm²", "abbreviations": {"hfac": "hexafluoroacetylacetonate, C5HO2F6"}, "face": "Rh(111)", "about": "Part of a network of reactions for the thermal atomic layer deposition of Rh on itself. The slab was cut from the crystal at rev-vdW-DF2's lattice (a = 3.811 Å), and is 6.6 Å thick, with its lowest 50% of atoms held. In rev-vdW-DF2's tests of this slab with Cl, CO and an adatom, a finer k-mesh than the energies' moved an energy of adsorption by up to 0.01 eV (0.6%), a wider cell (where the site was the same) by 0.04 eV (2.1%), and more held layers by 0.06 eV (3.0%), where the percentages are of those energies' mean size. The clean slab has no moment in rev-vdW-DF2, but r²SCAN+rVV10 has a magnetic state that is 3 meV an atom lower, which isn't used.", "method": "Plane-wave PAW DFT in our DFT code. rev-vdW-DF2 made the structures and vibrations, from starts that learned potentials proposed, and r²SCAN+rVV10, optB88-vdW and RPBE are single points on those structures. optB88-vdW is close kin to rev-vdW-DF2, so their agreement shows little. RPBE has no dispersion, so it binds large fragments too weakly, to the slab and to each other. A star marks what is adsorbed. Energies are electronic, with no zero-point energy unless they say so. PET-MAD ran with D3 dispersion. The slab is Rh100, with its lowest 50 atoms held, in a cell of 1.57 nm² by 25 Å, with a dipole correction. Its k-mesh is 2×2 shifted for structures and 3×3 for energies, which are extrapolated from a Gaussian smearing of 0.2 eV. Each energy had a search for lower electronic states. rev-vdW-DF2's also tested for a magnet, and the other methods have spin only where it found one. In a bond or a structure the slab's atoms are marked (s) and the layer's (l), and z is from the slab's highest atom under the layer alone. Atoms count as bonded within 1.22 times the sum of their covalent radii plus 0.1 Å, and hollows of different stacking aren't told apart. Wavenumbers are with the slab held still, so by the reduced mass the stretch of a bond to one of its atoms is too low, by up to about half where that atom is much the lighter. The layer is held still too, so the stretch of a heavy atom's bond to one of its light atoms can be several times too low. The layer's copies are spectators, and whatever the equation names is added to them. Every structure has that same count, which stay whole on the slab but are arranged anew, and its energy is taken against the layer alone, as its own search arranged it, which needn't be the lowest way. What is added can squeeze the spectators into the rest of a small cell, which can cost more than on a wide face at this coverage. Only a metal atom that is added, bare or in a complex, may bond to spectators, and not if one of its ligands is their like. Any other bond to one counts as another species, and so as another step. Whether such a layer would form, or last at a process's temperature, isn't tested here. Each reactant and product is at its lowest found, in a cell of its own with the whole layer. But Zn(C2H5)2* was sought by landing the free molecule, so a lower form may lie behind a barrier. A path may pass through such a form, and the values still count from the given one.", "the_layer_alone_in_rev-vdW-DF2": {"copies_by_their_bonds": {"C to 1 Rh (×3); O to 1 Rh; O to 2 Rh": 2}}, "search": "The learned potential PET-MAD began 18 scans and 40 guesses with the bonds half made, tried tops in 48 further arrangements of the spectators, and refined the lowest. DFT tried 3 of its lowest paths, and a lower one may exist. Moves between sites, of the spectators too, are taken to be faster than the step.", "known_errors": ["Against 15 barriers of small molecules on Ru, Rh, Ir and NiAl, derived from measurements (three are those of functionals that match molecular beams, one of them RPBE), the mean absolute error was 0.41 eV (46% of the mean size) in rev-vdW-DF2, 0.50 (55%) in r²SCAN+rVV10, 0.35 (39%) in optB88-vdW and 0.16 (18%) in RPBE. On average rev-vdW-DF2 put the 7 from the gas 0.56 eV (77%) too low, the 5 splittings on the surface 0.29 eV (31%) too low and the 3 recombinations 0.28 eV (22%) too high. In rev-vdW-DF2, 29 differences between them of over 0.2 eV (0.87 on average) were 58% off, and 86% had the right sign. So rev-vdW-DF2 missed our pass mark (0.2 eV and 25%, with differences under 50% off and 85% right in sign). RPBE met it. Trends between faces are barely tested. No measured case had a halogen, a precursor or a large ligand, or was on Mo or a silicide.", "In all 26 whole reactions that were checked against tabulated enthalpies (of metal halides, carbonyls and RuO₄), all four methods put the way from the gaseous precursor to the film too far uphill, by a mean 1.6 to 1.9 eV a molecule (47% to 57% of the mean size). Their spread doesn't show this error, and how it's shared among the steps is unknown.", "That check is of clean faces. Among spectators only two values were checked, water's binding among O on Ru and CO's barrier to burning among O on Rh (with 0.44 of a layer, against the measured 0.5), and the mean absolute error was 0.18 eV (20% of the mean size) in rev-vdW-DF2, 0.33 (37%) in r²SCAN+rVV10, 0.18 (21%) in optB88-vdW and 0.27 (30%) in RPBE. These are too few for a pass.", "A lower arrangement may exist. A fragment that is no step's reactant has seldom had such a start.", "Of 161 random states and tops on covered faces, a search twice as long from another seed found one lower by over 0.1 eV for 29 (18%), by 1.12 eV at most, and only a higher one for 25. It found one for 1 of the 2 that had none.", "In 14 random cases with no spin in the narrower cells, VASP's r²SCAN+rVV10 gave the saddles' heights over their two ends within 0.008 eV of this program's on average (1.0% of their mean size), and 0.04 eV at worst."], "outcome": "On the lowest proposed path DFT found no saddle, and its start relaxed straight to the products. The top is no stationary point: DFT relaxed it with its reacting coordinates held where PET-MAD's path was highest, and with springs on any other bond within the adsorbate that was about to part. Its distances from the slab were held too, as a first relaxation slid away from that point or was otherwise unsound.", "entrance": "PET-MAD pressed the molecule through the layer onto the slab and lifted it off in several ways, and DFT relaxed only the highest point of the lowest one or two, with the height of its centre held and springs that keep its bonds from stretching far, which can raise it. A point whose layer then moved by over 0.8 Å is passed over, so the easiest way in may be lower. It lay 6.4 Å from the slab, and at -0.13 eV against the free molecule in rev-vdW-DF2. So no clear barrier over the gas was seen, but the potential may hide one further in.", "in_rev-vdW-DF2": {"apart": {"Zn(C2H5)2*": "C to 1 Rh; H to 1 Rh", "C2H5*": "C to 1 Rh"}, "along_the_path": {"top": {"eV_against_the_top_on_the_structures_mesh": 0.0, "parting_Zn1–C9_Å": 2.0, "bonded": "Zn to 3 Rh"}, "after": {"eV_against_the_top_on_the_structures_mesh": -1.06, "parting_Zn1–C9_Å": 3.68, "bonded": "Zn to 3 Rh; C to 1 Rh"}}, "at_the_top": {"bonds_to_the_slab_Å": {"Zn1–Rh(s)": [2.55, 2.7, 2.71]}, "own_bonds_Å": {"Zn1–C2": 2.06, "C2–C5": 1.53, "Zn1–C9": 2.0, "C9–C12": 1.51}, "bader_charge_e": 0.26, "bader_charges_e": {"Zn1": 0.61, "C2": -0.25, "C5": 0.03, "C9": -0.25, "C12": 0.03}, "work_function_eV": {"the_layer_alone": 5.93, "with_it": 5.44}, "wavenumbers_cm-1": "25i 45 54 56 73 87 92 109 118 181 210 228 275 384 443 551 573 863 866 882 907 937 1006 1055 1064 1195 1199 1294 1346 1352 1365 1386 1407 1429 1434 2629 2771 2900 2909 2918 2974 2974 2983 3011 3015", "to_the_nearest_spectators_Å": ["H11–F(l) 2.68", "H4–F(l) 2.72"], "structure_Å": "Zn1 0.00 0.00 1.90; C2 1.83 0.70 2.56; H3 2.16 1.57 1.96; H4 2.57 -0.10 2.46; C5 1.60 1.10 4.02; H6 2.54 1.51 4.45; H7 1.31 0.24 4.64; H8 0.84 1.89 4.13; C9 -1.55 -0.65 2.98; H10 -1.23 -0.14 3.91; H11 -1.38 -1.73 3.11; C12 -3.01 -0.34 2.71; H13 -3.20 0.73 2.53; H14 -3.40 -0.93 1.84; H15 -3.66 -0.66 3.55; Rh(s) -1.17 -0.72 -0.24; Rh(s) 0.18 1.64 -0.23; Rh(s) 1.54 -0.71 -0.21; F(l) -2.65 -4.03 2.61; F(l) 4.77 -1.61 2.97"}}, "notes": ["On the clean face's lowest proposed path DFT found no saddle, as it only falls towards the products, so there is no top to compare.", "Some of the clean face's values are from a cell of another width.", "Where a top lies below the reactants or the products, the barrier is only the rise to the higher of those.", "In RPBE the reactant lies above the free molecule at this structure, so barriers and rates from that state mean little there."], "doubts": ["Some of these results are doubtful; see the notes after them."], "notes_on_the_results": {"doubts": ["In rev-vdW-DF2 2 of 5 starts of Zn(C2H5)2* didn't stay as they were. The lowest of those became Zn(C2H5)* + C2H5*, 1.35 eV below the given state, which may be short-lived.", "On PET-MAD 20 of 56 starts of Zn(C2H5)2* broke up, so it may split where it reaches the slab, as most of those starts put it in a ready hole in the layer. Its state is only the lowest that stayed whole."]}, "run_times": ["a search for a fragment's layers with the learned potential PET-MAD (184 atoms): 4,902 s on 16 vCPUs (AMD EPYC).", "anneals by molecular dynamics, and relaxations with a learned potential, and not DFT (128 atoms): 99 s on one shared H100.", "relaxations with a learned potential, and not DFT (128 atoms): 2 s on one shared H100.", "rev-vdW-DF2 relaxation of a slab in our DFT code, 4 runs (128 atoms): 282 to 428 s each on 16 vCPUs (AMD EPYC).", "rev-vdW-DF2 single point on a slab in our DFT code, with a search for lower electronic states, 4 runs (128 to 143 atoms): 104 to 2,477 s each on 16 vCPUs (AMD EPYC, Intel Xeon).", "a search for a fragment's poses with the learned potential PET-MAD (115 atoms): 2,335 s on 16 vCPUs (AMD EPYC).", "a search for a step's saddles with the learned potential PET-MAD, 2 runs (115 to 143 atoms): 1,716 to 2,856 s each on 16 vCPUs (AMD EPYC).", "a search for a fragment's poses among spectators with the learned potential PET-MAD (143 atoms): 2,040 s on 16 vCPUs (AMD EPYC).", "rev-vdW-DF2 search for a saddle and its ends in our DFT code, with the learned potential PET-MAD choosing the steps, 2 runs (143 atoms): 2,611 to 2,888 s each on 16 vCPUs (AMD EPYC, Intel Xeon).", "r²SCAN+rVV10 single point on a slab in our DFT code, with a search for lower electronic states, 2 runs (128 to 143 atoms): 762 to 1,007 s each on 16 vCPUs (Intel Xeon).", "optB88-vdW single point on a slab in our DFT code, with a search for lower electronic states, 2 runs (128 to 143 atoms): 405 to 548 s each on 16 vCPUs (Intel Xeon).", "RPBE single point on a slab in our DFT code, with a search for lower electronic states, 2 runs (128 to 143 atoms): 82 to 91 s each on 16 vCPUs (AMD EPYC).", "rev-vdW-DF2 relaxation of a held top in our DFT code, with the learned potential PET-MAD choosing the steps, 2 runs (143 atoms): 222 to 326 s each on 16 vCPUs (Intel Xeon).", "rev-vdW-DF2 force constants of an adsorbate by finite differences in our DFT code, 3 runs (143 atoms): 1,309 to 3,810 s each on 16 vCPUs (AMD EPYC, Intel Xeon)."]}